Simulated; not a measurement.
{"material": "amorphous SiO₂/largely crystalline HfO₂ with an oxide layer of 75% Mg and 25% Zr", "family": "dipole layers between amorphous silica and largely crystalline hafnia", "design": {"dopant": "Zr", "codopant": "Mg", "share": 75}, "added_cations_1e14_per_cm2": {"Mg": 5.44, "Zr": 1.81}, "method": "Learned potentials made this structure. NEP89 quenched the two films, and PET-MAD relaxed them, and then, with every mass set to 25 u, melted the middle of the stack at 5000 K, held it at 3200 K for 4.5 ps, cooled it to 1400 K in 9 ps and then to 100 K, and relaxed it. r²SCAN at 500 eV (PAW, Γ point, dipole correction) then relaxed it for up to 12 steps, towards 0.12 eV/Å. Atoms tagged 0 stayed where the potentials put them, and those tagged 2 moved as one body. The undoped stacks' and crystalline oxides' values were calculated beforehand in the DFT code, with the same PAW files. A threshold shift is the vacuum step of a blank, which is the same stack with a layer of HfO₂, less this stack's.", "check_against_measurements": "This method missed its check: for six elements, differences between mean shifts were 0.32 V off, where 0.25 was allowed and predicting no change gives 0.44. That supports a large change's direction, and not its size. The other quantities are unchecked. No measured shift was compared for Zr.", "limits": "There is no silicon channel, gate metal or fixed charge, and the layer was put at the interface by hand. The potentials have no explicit long-range electrostatics. PET-MAD's energies favour large dipoles more than r²SCAN's do, so it probably exaggerates differences between layers. The slab's free faces can set its gap. The melt's height is fixed by an assumed volume for each oxide, which the added thickness mostly repeats.", "note": "This is one small glass. Its step scatters from glass to glass by 0.6 to 1.2 V, depending on the layer, so only the mean of many is a prediction. A state's shares are as the DFT code divides it among the atoms, and another division would give other shares.", "zero_of_the_shifts": "The blank only adds HfO₂ to HfO₂, which should shift nothing, yet its vacuum step lies 0.26 ± 0.05 V from that of the stack with no layer, for an unknown cause. So the zero of these shifts is unsure by about that much, and those from the blank were mostly more negative than the measured ones. This layer's mean shift is negative from the blank and positive from the stack with no layer, so the calculation doesn't show which way it moves a threshold.", "threshold_shift_of_all_cells_V": {"mean": -0.155, "standard_error": 0.074, "cells": 128, "mean_from_the_stack_with_no_layer": 0.11}, "r2SCAN": {"vacuum_step_hafnia_less_silica_eV": -2.151, "slab_gap_eV": 3.256, "highest_filled_state_shares": {"O": 0.95, "Si": 0.03, "Hf": 0.0, "Zr": 0.0, "Mg": 0.02}, "lowest_empty_state_shares": {"O": 0.4, "Si": 0.0, "Hf": 0.6, "Zr": 0.0, "Mg": 0.0}, "threshold_shift_V": 0.785, "largest_force_left_eV_per_angstrom": 0.117, "dopants": {"Mg": {"effective_coordination_number": 3.84, "oxygen_bond_angstrom": 1.97, "share_of_its_oxygens_on_Si": 0.59, "share_of_its_oxygens_on_Hf": 0.45}, "Zr": {"effective_coordination_number": 5.29, "oxygen_bond_angstrom": 2.073, "share_of_its_oxygens_on_Si": 0.5, "share_of_its_oxygens_on_Hf": 0.5}}, "Si_O_Si_bridges": 40, "oxygens_on_one_Si": 16, "O_O_bonds": 0}, "structure_from_the_learned_potentials": {"cell_angstrom": [10.5, 10.5, 28.0], "elements": "O O O O O Si Si O Si Si Si Si O O O O O O Si O O O Si O Si Si O Si Si O O O O O O Si O O O O Si O O O O Si Si Si O O O Si Si Si O O O O O O O Si O O O Si O O Si Si O O Hf O O O Hf Hf O O O O Hf O O Hf O O Hf O Hf O O O Hf O O O O O Hf Hf O O O O O O O Hf O O O O O O O Hf Hf Hf Hf O O O O O Hf O O Hf Hf O O Hf Hf O O Hf Hf O Hf Hf O O O Zr O O O Zr Mg Mg O O Mg O Mg O Mg O O Mg", "tags": "000111011101001011000011101100111010001100010100101011000010011110001111122112112121112111222211122221122222211211121122211122222212112112111221111111111111111111", "positions_angstrom": [[0.65, 7.372, 8.493], [7.923, 1.244, 8.722], [8.606, 9.774, 5.709], [8.383, 4.93, 13.602], [2.537, 10.49, 11.16], [7.609, 6.913, 9.906], [7.054, 9.508, 6.151], [7.953, 5.8, 11.051], [8.0, 2.844, 9.136], [5.352, 7.625, 11.673], [3.577, 5.791, 7.084], [2.781, 9.28, 12.234], [9.646, 9.429, 8.016], [1.666, 3.479, 5.157], [8.988, 7.816, 10.02], [0.365, 2.667, 7.255], [10.436, 5.969, 12.123], [2.602, 5.294, 12.185], [6.63, 6.561, 6.887], [2.725, 1.775, 6.778], [2.504, 6.864, 6.484], [7.392, 6.573, 8.331], [10.03, 2.528, 11.518], [0.331, 1.321, 10.862], [8.753, 5.985, 12.5], [6.426, 0.661, 8.459], [5.579, 0.78, 9.837], [9.702, 1.112, 14.184], [10.016, 9.482, 6.448], [9.395, 3.806, 5.384], [9.158, 3.131, 10.279], [0.622, 3.55, 12.162], [6.592, 8.454, 15.617], [0.58, 0.2, 6.265], [3.27, 9.94, 13.668], [1.262, 1.297, 7.268], [8.175, 3.65, 7.697], [7.003, 2.709, 5.458], [6.611, 3.17, 9.911], [6.292, 7.727, 10.357], [0.353, 3.848, 6.108], [1.536, 0.612, 8.697], [5.041, 6.431, 7.175], [4.445, 4.122, 13.78], [3.737, 4.37, 6.338], [4.029, 5.534, 13.145], [5.783, 1.675, 5.767], [3.136, 2.977, 5.773], [0.677, 0.453, 14.237], [4.432, 2.27, 5.04], [4.035, 3.036, 10.397], [7.929, 3.869, 6.11], [1.093, 4.982, 12.744], [1.271, 0.233, 10.228], [6.676, 9.743, 7.724], [6.801, 7.912, 5.982], [5.627, 1.62, 7.401], [6.175, 0.134, 5.325], [4.948, 6.019, 11.825], [0.434, 5.36, 6.725], [0.163, 8.031, 6.032], [10.168, 8.452, 9.133], [0.423, 9.295, 10.298], [8.766, 7.569, 12.884], [5.634, 1.985, 12.219], [0.928, 6.899, 6.938], [2.892, 5.455, 8.515], [7.207, 5.324, 6.0], [5.392, 2.261, 10.615], [0.941, 5.653, 15.848], [1.281, 5.11, 14.353], [1.919, 6.364, 17.02], [10.088, 2.593, 17.405], [1.479, 0.164, 20.947], [10.223, 8.269, 22.958], [3.579, 9.137, 16.146], [6.831, 7.715, 17.5], [3.226, 1.58, 21.431], [8.598, 10.447, 14.429], [10.173, 1.311, 19.129], [6.728, 0.211, 22.902], [3.353, 1.748, 15.421], [10.224, 6.829, 21.434], [3.986, 8.456, 11.511], [6.677, 2.495, 15.398], [8.469, 5.143, 18.843], [4.975, 7.944, 21.144], [3.195, 9.305, 18.829], [1.407, 10.421, 18.767], [6.715, 4.071, 19.091], [4.976, 9.417, 22.532], [8.487, 5.415, 20.948], [3.226, 0.211, 22.904], [8.472, 7.941, 21.146], [3.443, 2.402, 17.436], [3.235, 1.331, 19.236], [8.288, 1.216, 17.291], [6.722, 8.27, 22.96], [4.975, 2.695, 21.14], [6.727, 5.46, 22.903], [4.976, 4.166, 22.531], [1.452, 5.21, 18.79], [6.535, 9.293, 18.747], [10.228, 5.46, 22.907], [3.226, 5.462, 22.905], [3.226, 8.271, 22.958], [8.487, 0.164, 20.948], [1.478, 5.414, 20.948], [10.228, 0.209, 22.905], [10.149, 7.903, 17.466], [10.21, 3.974, 19.005], [8.476, 2.692, 21.145], [3.18, 6.464, 19.313], [8.554, 9.058, 17.277], [0.73, 4.286, 16.764], [1.475, 7.942, 21.147], [10.317, 6.59, 19.129], [2.193, 0.032, 15.434], [3.224, 6.831, 21.433], [6.723, 6.831, 21.434], [1.476, 9.416, 22.533], [8.405, 6.509, 17.385], [6.72, 6.548, 19.326], [1.497, 1.424, 17.21], [4.98, 0.168, 20.947], [10.228, 3.019, 22.955], [8.476, 9.415, 22.533], [6.724, 3.021, 22.957], [1.479, 2.692, 21.144], [1.478, 4.165, 22.532], [8.481, 10.411, 18.844], [3.228, 3.02, 22.957], [5.024, 6.761, 17.396], [4.913, 5.284, 18.782], [6.725, 1.582, 21.432], [10.262, 9.283, 19.14], [8.376, 3.805, 17.146], [8.479, 4.166, 22.532], [4.865, 10.402, 18.951], [6.766, 1.318, 19.348], [6.68, 2.631, 17.676], [10.227, 1.579, 21.431], [4.977, 5.416, 20.946], [4.991, 3.768, 17.282], [6.098, 8.253, 12.951], [4.805, 8.718, 14.616], [9.679, 2.318, 15.311], [10.348, 6.816, 15.736], [3.997, 6.821, 14.125], [5.104, 2.133, 14.116], [10.401, 8.031, 11.94], [8.239, 3.694, 15.024], [2.987, 3.959, 18.683], [1.098, 9.359, 16.946], [3.461, 4.806, 10.194], [5.623, 0.174, 14.543], [3.249, 7.739, 17.57], [9.247, 1.878, 12.788], [7.199, 0.446, 15.669], [5.11, 1.162, 17.4], [1.562, 8.371, 12.613], [7.733, 8.738, 13.942]]}, "structure_after_r2SCAN": {"cell_angstrom": [10.5, 10.5, 28.0], "elements": "O O O O O Si Si O Si Si Si Si O O O O O O Si O O O Si O Si Si O Si Si O O O O O O Si O O O O Si O O O O Si Si Si O O O Si Si Si O O O O O O O Si O O O Si O O Si Si O O Hf O O O Hf Hf O O O O Hf O O Hf O O Hf O Hf O O O Hf O O O O O Hf Hf O O O O O O O Hf O O O O O O O Hf Hf Hf Hf O O O O O Hf O O Hf Hf O O Hf Hf O O Hf Hf O Hf Hf O O O Zr O O O Zr Mg Mg O O Mg O Mg O Mg O O Mg", "tags": "000111011101001011000011101100111010001100010100101011000010011110001111122112112121112111222211122221122222211211121122211122222212112112111221111111111111111111", "positions_angstrom": [[0.65, 7.372, 8.493], [7.923, 1.244, 8.722], [8.606, 9.774, 5.709], [8.34, 4.885, 13.465], [2.443, 10.519, 11.143], [7.558, 6.944, 9.879], [7.054, 9.508, 6.151], [7.847, 5.789, 10.976], [7.957, 2.852, 9.106], [5.229, 7.634, 11.536], [3.577, 5.791, 7.084], [2.663, 9.23, 12.113], [9.646, 9.429, 8.016], [1.666, 3.479, 5.157], [8.951, 7.826, 10.014], [0.365, 2.667, 7.255], [10.342, 5.958, 11.974], [2.515, 5.287, 12.028], [6.63, 6.561, 6.887], [2.725, 1.775, 6.778], [2.504, 6.864, 6.484], [7.392, 6.573, 8.331], [9.943, 2.549, 11.425], [0.203, 1.309, 10.794], [8.678, 5.965, 12.39], [6.426, 0.661, 8.459], [5.57, 0.752, 9.827], [9.531, 1.099, 13.992], [10.016, 9.482, 6.448], [9.395, 3.806, 5.384], [9.114, 3.21, 10.209], [0.558, 3.525, 12.089], [6.425, 8.45, 15.409], [0.58, 0.2, 6.265], [3.123, 9.91, 13.542], [1.262, 1.297, 7.268], [8.175, 3.65, 7.697], [7.003, 2.709, 5.458], [6.55, 3.166, 9.851], [6.231, 7.765, 10.276], [0.353, 3.848, 6.108], [1.536, 0.612, 8.697], [5.041, 6.431, 7.175], [4.317, 4.148, 13.65], [3.737, 4.37, 6.338], [3.91, 5.554, 13.008], [5.783, 1.675, 5.767], [3.136, 2.977, 5.773], [0.499, 0.436, 13.988], [4.432, 2.27, 5.04], [3.954, 2.964, 10.34], [7.929, 3.869, 6.11], [1.008, 4.986, 12.587], [1.19, 0.243, 10.201], [6.676, 9.743, 7.724], [6.801, 7.912, 5.982], [5.627, 1.62, 7.401], [6.175, 0.134, 5.325], [4.851, 6.023, 11.698], [0.434, 5.36, 6.725], [0.163, 8.031, 6.032], [10.146, 8.435, 9.12], [0.373, 9.296, 10.284], [8.657, 7.536, 12.802], [5.602, 2.001, 12.148], [0.928, 6.899, 6.938], [2.892, 5.455, 8.515], [7.207, 5.324, 6.0], [5.342, 2.247, 10.547], [0.736, 5.678, 15.639], [1.195, 5.14, 14.189], [1.691, 6.401, 16.797], [9.847, 2.611, 17.2], [1.187, 0.22, 20.678], [9.931, 8.325, 22.688], [3.429, 9.24, 16.033], [6.576, 7.748, 17.288], [2.934, 1.636, 21.162], [8.427, 10.438, 14.226], [9.9, 1.352, 18.898], [6.435, 0.266, 22.633], [3.088, 1.791, 15.19], [9.932, 6.885, 21.165], [3.85, 8.433, 11.336], [6.477, 2.504, 15.211], [8.207, 5.174, 18.582], [4.682, 7.999, 20.875], [2.902, 9.357, 18.642], [1.131, 10.449, 18.524], [6.436, 4.136, 18.814], [4.683, 9.472, 22.263], [8.194, 5.471, 20.679], [2.933, 0.267, 22.635], [8.18, 7.997, 20.877], [3.155, 2.479, 17.184], [2.95, 1.398, 18.977], [8.028, 1.247, 17.07], [6.429, 8.325, 22.691], [4.683, 2.751, 20.871], [6.435, 5.516, 22.634], [4.683, 4.222, 22.262], [1.187, 5.258, 18.552], [6.247, 9.362, 18.483], [9.936, 5.516, 22.638], [2.933, 5.517, 22.636], [2.934, 8.327, 22.689], [8.194, 0.219, 20.679], [1.186, 5.469, 20.679], [9.935, 0.265, 22.636], [9.886, 7.939, 17.211], [9.951, 4.02, 18.779], [8.184, 2.748, 20.876], [2.906, 6.533, 19.061], [8.295, 9.095, 17.044], [0.514, 4.309, 16.552], [1.183, 7.998, 20.878], [10.052, 6.641, 18.87], [1.994, 0.046, 15.223], [2.932, 6.887, 21.164], [6.431, 6.886, 21.165], [1.184, 9.472, 22.264], [8.145, 6.543, 17.135], [6.447, 6.602, 19.073], [1.234, 1.434, 16.969], [4.688, 0.224, 20.678], [9.935, 3.075, 22.686], [8.184, 9.471, 22.264], [6.432, 3.076, 22.688], [1.186, 2.748, 20.874], [1.186, 4.221, 22.263], [8.196, 10.445, 18.599], [2.936, 3.076, 22.688], [4.758, 6.814, 17.137], [4.627, 5.328, 18.507], [6.432, 1.638, 21.163], [9.989, 9.324, 18.887], [8.143, 3.824, 16.917], [8.187, 4.221, 22.263], [4.569, 10.465, 18.678], [6.471, 1.375, 19.085], [6.403, 2.678, 17.418], [9.935, 1.635, 21.162], [4.684, 5.472, 20.677], [4.713, 3.831, 17.009], [5.927, 8.284, 12.823], [4.636, 8.722, 14.496], [9.494, 2.278, 15.138], [10.118, 6.812, 15.506], [3.833, 6.844, 13.97], [4.896, 2.134, 13.959], [10.287, 8.044, 11.887], [8.051, 3.651, 14.825], [2.744, 4.033, 18.461], [0.865, 9.361, 16.7], [3.455, 4.761, 10.155], [5.426, 0.184, 14.414], [2.987, 7.794, 17.366], [9.074, 1.917, 12.639], [7.034, 0.451, 15.459], [4.808, 1.249, 17.154], [1.48, 8.286, 12.523], [7.571, 8.727, 13.766]]}, "run_times": ["melt and quench of 2 cells with the learned potential PET-MAD, 64 runs (162 atoms): 2,016 to 4,498 s each on 4 vCPUs (AMD EPYC, Intel Xeon).", "r²SCAN relaxation, 128 runs (162 atoms): 100 to 1,011 s each on 16 vCPUs (AMD EPYC, Intel Xeon).", "HSE06 single point, 4 runs (162 atoms): 415 to 846 s each on 16 vCPUs (AMD EPYC, Intel Xeon)."]}